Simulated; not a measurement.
{"what": "Modifying a surface, as before an etch: added H, on bare Pd(111)", "coverage": "3 H atoms in the cell, which is 3.8 per nm², or 1/4 for each (1×1) cell of the unreconstructed face", "series": "The coverage changes, through 1, 3, 4, 6, 9, 12 and 18 in the cell.", "method": "Plane-wave PAW DFT in our DFT code, with a smooth cutoff centred on 570 eV, a shifted 4×4 mesh, a dipole correction, and Gaussian smearing of 0.2 eV, extrapolated to zero. Slabs and gases were relaxed in r²SCAN+rVV10. RPBE and rev-vdW-DF2 are single points on the r²SCAN+rVV10 structures and lattice, and of those only rev-vdW-DF2 has dispersion. The cell keeps the untreated lattice, so a modified layer can be strained. Energies have no zero-point, thermal or spin–orbit terms, and none is a barrier. Each slab's energy had a search for lower electronic states, spin-polarised ones included. Each gas is the lowest of a few shapes, in each functional's own lowest spin, which needn't be the measured ground state.", "starting_surface": "Pd₆₀, over 78.6 Å². The slab was cut from the bulk crystal, with 5 atomic layers. The lowest 2 are held at the bulk's places.", "search": "Basin hopping with short anneals, on the learned potentials PET-MAD-XS and PET-MAD-S (1.6), which have no spin, tried 7,356 structures, with the added atoms on the surface, in its bonds and beneath it. The lowest structures with other added elements were also tried here, first on a learned potential. The surface's own atoms could move, but none was added or lost. A structure didn't count if a molecule had come off (but for a hydride that hydrogen bonds hold), if two like added atoms had bonded, if one lay among the held atoms, or if it stood over 6 Å above the starting top. DFT calculated 16 of them and relaxed 5, with PET-MAD-S choosing the optimiser's steps. The lowest in this cell needn't be the real surface's form, nor one that it can reach.", "known_errors": "This kind's check against measurements passed for structures, and missed for energies and levels. In r²SCAN+rVV10, 25 bond lengths of adatoms on metals, Si and Ge were off by a mean 1.3% (0.03 Å), and the commonest site was right in all 30 layers, though for I on Ni(100) the lowest structure was a rebuilt one, and not the measured overlayer. It overbound H, O, Cl and I on metals by a mean 12% of the bond to the free atom (0.41 eV in 14 cases, against a mark of 8%), and by 28% in the four with a halogen. On those 14, rev-vdW-DF2 erred by 12% and RPBE by 5%. They take the lowest calculated coverage, which can be below the measured one. In r²SCAN+rVV10, eight changes of a work function, ionisation energy or electron affinity were off by a mean 38% (0.51 eV, against a mark of 25%), and 11 of 12 measured signs were right. The largest error was 87% (2.6 eV), for O on diamond, where the search found a rebuilt layer that the real surface needn't have. Against nine measured enthalpies of reactions among main-group gases, the bare electronic energies were off by a mean 2% (0.16 eV) in r²SCAN+rVV10, 8% in RPBE, 5% in rev-vdW-DF2 and 2% in HSE06. Against four of tungsten's fluorides, which also lack spin–orbit coupling, r²SCAN+rVV10 overbound by a mean 7% (0.9 eV). Removal energies haven't been checked against measurements, and aren't etch rates. They can jump by several eV between coverages, with how well the hole heals. Of about 1,600 whose remaining atoms another calculation also reached, a fifth were over 10% lower with the rest in its lowest known form. RPBE's removal energies can be far below the others'. In one test each on Si, TiN and HfO₂, relaxing the slabs in RPBE at its own volume raised them by 1, 5 and 19% (up to 0.65 eV), which closed under a fifth of that difference. A second search, twice as hard and from another seed, ended over 0.05 eV a cell above or below the first in 3 of 78 plain overlayers, and in 33 of 76 rebuilt layers. Those 33 differed by a median 3% of the mean reaction energy (0.04 eV), and four by over 10%. On the same structures and one k-point, VASP differed from our DFT code by a mean 0.7% in both 173 reaction energies (0.01 eV) and 100 removal energies (0.03 eV).", "doubts": ["Some of these results are doubtful; see the notes after them."], "lowest_structure_in_r²SCAN+rVV10": "The added atoms lie on the surface, and break none of its back bonds.", "reaction_energies_eV (negative is downhill)": [{"reaction": "1/2 H₂(g) → H(surface)", "mean_from_the_starting_surface": {"r²SCAN+rVV10": -0.64, "RPBE": -0.36, "rev-vdW-DF2": -0.54}, "methods_on_its_sign": "they agree", "mean_from_1_to_3_in_the_cell": {"r²SCAN+rVV10": -0.63, "RPBE": -0.37, "rev-vdW-DF2": -0.54}}, {"reaction": "H(g) → H(surface)", "mean_from_the_starting_surface": {"r²SCAN+rVV10": -2.97, "RPBE": -2.65, "rev-vdW-DF2": -2.97}, "methods_on_its_sign": "they agree"}], "taking_off_an_atom": {"about": "The energy to take one atom of the surface into the gas, alone or with ligands from within 5 Å. PET-MAD-S ranked up to 12 unlike atoms that have enough within that reach, mostly with only their own and the nearest others, and DFT relaxed what the easiest of those left behind. That had no further search, so each value is an upper bound on its reaction's energy in this cell. A lone atom was taken from a modified site. Bonds and moves are net changes, since a like atom can drop into the hole. Only these products were tried.", "from_this_surface": [{"leaves_as": "Pd(g)", "its_unpaired_electrons_in_r²SCAN+rVV10": 0, "energy_eV": {"r²SCAN+rVV10": 5.55, "RPBE": 3.92, "rev-vdW-DF2": 5.04}, "methods_on_the_sign": "they agree", "bonds_cut": {"Pd–Pd": 9, "Pd–H": 1}, "atoms_tried": 2, "largest_move_of_the_rest_Å": 0.2, "doubts": ["Some of these results are doubtful; see the notes after them."], "notes_on_the_results": {"doubts": ["It's magnetic in r²SCAN+rVV10 (22.0 μB over all atoms) but hardly or not at all in RPBE, so that may be r²SCAN's known excess of magnetism.", "In r²SCAN+rVV10 the program warned of: unconfirmed state.", "In RPBE the program warned of: unconfirmed state.", "In rev-vdW-DF2 the program warned of: unconfirmed state."]}}], "from_the_starting_surface": [{"leaves_as": "Pd(g)", "its_unpaired_electrons_in_r²SCAN+rVV10": 0, "energy_eV": {"r²SCAN+rVV10": 5.48, "RPBE": 3.9, "rev-vdW-DF2": 4.99}, "methods_on_the_sign": "they agree", "bonds_cut": {"Pd–Pd": 9}, "atoms_tried": 1, "largest_move_of_the_rest_Å": 0.06, "doubts": ["Some of these results are doubtful; see the notes after them."], "notes_on_the_results": {"doubts": ["It's magnetic in r²SCAN+rVV10 (23.8 μB over all atoms) but hardly or not at all in RPBE, so that may be r²SCAN's known excess of magnetism.", "In r²SCAN+rVV10 the program warned of: unconfirmed state.", "In RPBE the program warned of: unconfirmed state.", "In rev-vdW-DF2 the program warned of: unconfirmed state."]}}]}, "the_modified_layer": {"about": "All in r²SCAN+rVV10, as means over each group. For the surface's own atoms, two numbers are the values before and after the modification. Bonds are judged by distance. A back bond joins two of the starting surface's atoms, other than H and terminal groups, and counts as broken once it's 25% longer or another atom has gone into it. ICOHP (more negative for a stronger covalent bond, and not a bond energy) and the bond order ICOBI come from our DFT code's own, still provisional projection, and compare only between bonds of the same elements. Bader's charges are left out where their basins are in doubt. Löwdin's depend on the projection, and show only trends.", "added_atoms": [{"atoms": "3 H, bonded to 3 Pd, in an fcc hollow", "height_over_those_Å": 0.79, "Bader_charge_e": -0.11, "Löwdin_charge_e": -0.15, "H–Pd": {"length_Å": 1.795, "ICOHP_eV": -1.7, "ICOBI": 0.25}}], "lowest_and_highest_added_atom_over_the_starting_top_Å": [0.82, 0.82], "mean_distance_to_the_nearest_like_added_atom_Å": {"H": 4.76}, "the_surface's_atoms": [{"atoms": "9 Pd, bonded to 1 H of the added atoms", "rise_Å": 0.02, "Bader_charge_e": [-0.04, 0.01], "change_of_Löwdin_charge_e": 0.06, "size_of_the_Hirshfeld_moment_μB": [0.35, 0.21], "back_bonds_an_atom": {"before": 9.0, "kept": 9.0}, "kept_back_bonds": {"to": "Pd", "length_Å": [2.754, 2.762], "ICOHP_eV": [-0.91, -0.83], "ICOBI": [0.171, 0.153]}}], "broken_back_bonds_in_the_cell": 0, "the_cell's_net_and_summed_absolute_moments_μB": {"before": [24.22, 24.2], "after": [22.36, 22.3]}}, "levels_eV": {"work_function_before_and_after": {"r²SCAN+rVV10": [5.26, 5.37], "RPBE": [5.03, 5.11], "rev-vdW-DF2": [5.5, 5.56]}, "its_change": {"r²SCAN+rVV10": 0.11, "RPBE": 0.08, "rev-vdW-DF2": 0.06}}, "other_structures": {"others_that_r²SCAN+rVV10_relaxed_to_within_0.01_to_0.2_eV_a_cell": 2, "some_with_other_sites_or_bonds (which needn't be the next lowest)": [{"r²SCAN+rVV10_energy_above_this_one_eV_a_cell": 0.31, "added_atoms": "3 H bonded to 3 Pd. Broken bonds of the surface's own: 20. New ones: 20."}]}, "structure": {"about": "Relaxed in r²SCAN+rVV10, in Cartesian Å, and without its 36 deepest atoms.", "cell": [[9.529, 0.0, 0.0], [-4.765, 8.253, 0.0], [0.0, 0.0, 28.0]], "added": ["H 2.39 6.88 11.80", "H 0.00 2.76 11.80", "H 4.76 2.74 11.80"], "others": ["Pd 6.37 2.76 11.01", "Pd 1.61 2.75 11.01", "Pd 3.97 4.14 11.01", "Pd 8.73 1.36 11.01", "Pd 1.58 5.49 11.01", "Pd 6.34 0.01 11.00", "Pd 3.95 1.35 11.00", "Pd 4.00 6.88 11.00", "Pd -0.81 4.16 11.00", "Pd -3.17 5.52 10.97", "Pd -0.81 6.88 10.97", "Pd -3.17 8.24 10.97", "Pd -1.59 2.75 8.73", "Pd 3.18 2.75 8.73", "Pd 3.18 5.50 8.73", "Pd 0.79 4.13 8.73", "Pd 5.56 1.38 8.73", "Pd 3.18 8.25 8.73", "Pd 0.79 1.38 8.73", "Pd 5.56 4.12 8.73", "Pd 0.80 6.88 8.73", "Pd -3.97 6.88 8.72", "Pd -1.59 5.50 8.72", "Pd -1.59 8.25 8.72"]}, "notes_on_the_results": {"doubts": ["It's magnetic in r²SCAN+rVV10 (22.3 μB over all atoms) but hardly or not at all in RPBE, so that may be r²SCAN's known excess of magnetism.", "In r²SCAN+rVV10 the program warned of: unconfirmed state.", "In RPBE the program warned of: unconfirmed state.", "In rev-vdW-DF2 the program warned of: unconfirmed state.", "Of the starting surface: It's magnetic in r²SCAN+rVV10 (24.2 μB over all atoms) but hardly or not at all in RPBE, so that may be r²SCAN's known excess of magnetism."]}, "run_times": ["r²SCAN+rVV10 relaxation of the starting surface in our DFT code, with other functionals' single points (60 atoms): 1,795 s on 16 vCPUs (AMD EPYC).", "r²SCAN+rVV10 relaxations of a gas in our DFT code, with other functionals' single points, 3 runs (1 to 2 atoms): 29 to 261 s each on 8 vCPUs (AMD EPYC).", "relaxations with the treatment undone, on the learned potential PET-MAD-S (1.6): 20 s on 32 vCPUs (AMD EPYC).", "r²SCAN+rVV10 relaxations of the surfaces that products leave behind, in our DFT code, with other functionals' single points, 2 runs (59 to 62 atoms): 798 to 1,076 s each on 32 vCPUs (AMD EPYC).", "basin hopping on the learned potentials PET-MAD-XS and PET-MAD-S (1.6), 2 runs (63 atoms): 582 to 654 s each on 16 vCPUs (AMD EPYC).", "r²SCAN+rVV10 relaxations of a coverage's candidates in our DFT code, with other functionals' single points (63 atoms): 2,804 s on 32 vCPUs (AMD EPYC).", "relaxations with a learned potential, and not DFT (63 atoms): 1 s on one shared H100."]}